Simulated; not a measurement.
{"formula": "CdBeTe2", "space_group": "I-42d", "property": "electronic permittivity and Born charges", "method": {"name": "HSE06 perturbation theory, with the ions held, on the structure from r²SCAN+rVV10", "program": "dft", "known_error": "In our tests of HSE06 on 19 crystals without moments, the electronic permittivity was typically 2% from the measured one, and at worst 35% too low."}, "notes": ["Those differ slightly, which adds to the error of any difference between the runs, and can by itself fail a check.", "The indices and the reflectance, at normal incidence, hold well below the gap and above the vibrations, and the polarisability is by Clausius and Mossotti's relation. A single permittivity is a mean over directions, and the single index and the reflectance follow from the mean electronic permittivity. The principal indices are listed lowest first, and the birefringence is their spread.", "Tensors have x along a and y in the plane of a and b, and a Born tensor is that of the atom at its site's listed position, with a row for each direction of the field.", "The structure's stability wasn't tested in HSE06.", "The values leave out spin–orbit coupling.", "The remaining notes are on the crystal's structure and ground state.", "The gap in r²SCAN+rVV10 is typically 20 to 30% too narrow, by our tests.", "With spin–orbit coupling a gap in r²SCAN+rVV10 is usually too narrow, so it needn't be nearer the real one than the gap without."], "caution": "Some of these results are doubtful; see the notes after them.", "structure": {"cell": {"a": 6.141, "c": 11.774}, "sites": [["Cd", "4a", 0, 0, 0], ["Be", "4b", 0, 0, 0.5], ["Te", "8d", 0.3002, 0.25, 0.125]], "relaxed_in": "r²SCAN+rVV10", "starting_structure": "a calculated one from the Alexandria database"}, "values": {"electronic_permittivity": 7.1, "refractive_index": 2.66, "principal_refractive_indices": [2.612, 2.69, 2.69], "birefringence": 0.079, "reflectance_below_the_gap": 0.206, "electronic_polarisability_Å3_per_formula_unit": 17.8, "electronic_permittivity_tensor": [[7.24, 0, 0], [0, 7.24, 0], [0, 0, 6.82]], "born_charges_e": [{"site": "Cd", "mean": 2.15, "tensor": [[2.25, -0.12, 0], [0.12, 2.25, 0], [0, 0, 1.94]]}, {"site": "Be", "mean": 1.57, "tensor": [[1.52, 0.13, 0], [-0.13, 1.52, 0], [0, 0, 1.68]]}, {"site": "Te", "mean": -1.86, "tensor": [[-1.86, 0, 0], [0, -1.91, 0.22], [0, 0.16, -1.81]]}]}, "ground_state": {"method": "r²SCAN+rVV10", "program": "dft", "energy_above_hull_meV_per_atom": 18, "magnetic_order": "none"}, "notes_on_the_results": {"notes": ["The field's k-mesh was a little too coarse. So HSE06's response is corrected by two thirds of the change that r²SCAN shows from that mesh to a converged one, since HSE06's electronic permittivity changed by about that share in our tests. Uncorrected, the mean electronic permittivity is 6.99."]}, "run_times": {"this_property": ["HSE06 single point (8 atoms, 16 k-points): 14 s on 16 vCPUs (AMD EPYC).", "HSE06 DFPT permittivity and Born charges with their ground state (8 atoms, 16 k-points): 4.7 min on 16 vCPUs (AMD EPYC).", "HSE06 DFPT permittivity and Born charges with their ground state (8 atoms, 75 k-points): 11 min on 32 vCPUs (AMD EPYC).", "r²SCAN DFPT permittivity and Born charges with their ground state (8 atoms, 16 k-points): 46 s on 4 vCPUs (AMD EPYC).", "r²SCAN DFPT permittivity and Born charges with their ground state (8 atoms, 75 k-points): 57 s on 16 vCPUs (AMD EPYC).", "r²SCAN DFPT permittivity and Born charges with their ground state (8 atoms, 75 k-points, 75-point k-mesh for the density and further k-points of its own for the field's response): 21 s on 16 vCPUs (AMD EPYC).", "Together these used 7.6 vCPU-hours."]}}